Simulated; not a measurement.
{"formula": "Na3Y2PuO6", "space_group": "C2/m", "property": "relaxed structure and formation energy", "method": {"name": "r²SCAN", "program": "dft", "known_error": "On compounds of Pa to Cm in our tests, with or without rVV10, it missed over 50 measured formation enthalpies by 0.07 to 0.08 eV per atom and 147 volumes by 2.2% on average."}, "notes": ["A learned potential took the relaxation's first steps, and DFT finished it. No distortion of lower symmetry was looked for, except any that an order of spins or orbitals brings, so the crystal may be unstable against one.", "The values with spin–orbit coupling rest on a further run, with no atom moved and the spins started along c. All the others leave it out. With Pa to Cm we haven't tested the coupling's effect on the formation energy against measurement, and it can differ much between functionals and between programs.", "The hull is built from a list of measured and predicted phases of these elements, in the same method. Most of those were relaxed by a learned potential and then loosely by DFT, which in a few left the potential's cell as it was.", "In our tests the cohesive energies of 22 transition metals missed by 0.4 eV per atom on average, and a compound carries its elements' errors in proportion.", "In our tests the cohesive energies of Th to Cm missed by up to 1 eV per atom.", "The density takes Pu's mass number as 244.", "A label such as Na1 counts that element's sites, in the structure's order.", "The formation energy is relative to bcc Na, hcp Y (ferromagnetic in r²SCAN, unlike the real metal; the moments lower that metal by about 40 meV per Y atom), distorted δ-Pu (not its usual form, antiferromagnetic in r²SCAN, unlike the real metal) and O₂ molecules.", "Our list of phases has no other structure of this formula, so none was compared.", "A partly filled 5f shell has several states in r²SCAN, and a calculation can end in one that is up to 0.1 eV per atom above the lowest, with another gap and another ranking of the magnetic orders.", "The moments on plutonium are the spins alone, without the orbital moment, which opposes the spin and is usually as large or larger. The real moments on plutonium, and their order, may be quite different, or they may vanish. With five 5f electrons plutonium's real moment is about 1 μB at most, and with six it is zero, so a larger spin here doesn't mean a larger real moment.", "Plutonium has no stable isotope, so this crystal is radioactive.", "Its gap is called direct or indirect in the zone of the magnetic cell, which is twice as large as the crystal's primitive cell and folds its bands. r²SCAN puts the filled 5f levels of plutonium too high and the empty ones too low, so the real gap may be much wider than r²SCAN's, as it was by 1.5 to 2 eV in our tests of three dioxides.", "With spin–orbit coupling a gap in r²SCAN is usually too narrow, so it needn't be nearer the real one than the gap without.", "r²SCAN can choose the wrong magnetic order, or give one to a crystal that really has none."], "structure": {"cell": {"a": 5.99, "b": 10.319, "c": 5.869, "beta": 110.07}, "sites": [["Na", "2a", 0, 0, 0], ["Na", "4g", 0, 0.3302, 0], ["Y", "4h", 0, 0.1661, 0.5], ["Pu", "2d", 0, 0.5, 0.5], ["O", "4i", 0.2295, 0, 0.7163], ["O", "8j", 0.2432, 0.3293, 0.7141]], "relaxed_in": "r²SCAN", "before_relaxation": {"source": "a calculated one from the Alexandria database", "space_group": "C2/m", "cell": {"a": 6.005, "b": 10.4, "c": 5.949, "beta": 109.66}, "sites": [["Na", "2a", 0, 0, 0], ["Na", "4g", 0, 0.3315, 0], ["Y", "4h", 0, 0.1666, 0.5], ["Pu", "2d", 0, 0.5, 0.5], ["O", "4i", 0.2325, 0, 0.7136], ["O", "8j", 0.2403, 0.3307, 0.7131]]}}, "values": {"formation_energy_eV_per_atom": -2.929, "energy_above_hull_meV_per_atom": 17, "cohesive_energy_eV_per_atom": 5.57, "band_gap_eV": 1.17, "gap_is_direct": false, "least_direct_gap_eV": 1.19, "density_g_per_cm3": 5.72, "volume_Å3_per_atom": 14.2, "magnetic_order": "antiferromagnetic", "kind_of_order_is_decided_in_this_method": true, "net_moment_μB_per_formula_unit": 0.0, "formation_energy_with_spin_orbit_eV_per_atom": -2.922, "band_gap_with_spin_orbit_eV": 1.06, "dimensions_of_bonding": 3, "is_polar": false, "nearest_neighbours_Å": {"Y–O": 2.29, "Pu–O": 2.36, "Na–O": 2.47}, "neighbours": {"Na1": "6 O (2 at 2.50 and 4 at 2.55 Å) [NaO₆ octahedron, angles 85 to 95°]", "Na2": "6 O (2 at 2.47 and 4 at 2.57 Å) [NaO₆ octahedron, angles 85 to 97°]", "Y": "6 O (2 at 2.29 and 4 at 2.30 Å) [YO₆ octahedron, angles 82 to 96°]", "Pu": "6 O (4 at 2.36 and 2 at 2.38 Å) [PuO₆ octahedron, angles 83 to 97°]", "O1": "2 Y at 2.29 Å, 1 Pu at 2.38 Å and 3 Na (1 at 2.50 and 2 at 2.57 Å)", "O2": "2 Y at 2.30 Å, 1 Pu at 2.36 Å and 3 Na (1 at 2.47, 1 at 2.55 and 1 at 2.57 Å)"}, "shortest_distances_of_other_pairs_Å": {"Na–Y": 3.39, "Na–Pu": 3.4, "Na–Na": 3.41, "Y–Y": 3.43, "Y–Pu": 3.45}, "lowest_mixture_of_other_formulas": [{"formula": "NaYO2", "space_group": "C2/c", "share_of_atoms": 0.667, "formation_energy_eV_per_atom": -3.053, "structure_is_from": "the Materials Project"}, {"formula": "NaPuO2", "space_group": "C2/c", "share_of_atoms": 0.333, "formation_energy_eV_per_atom": -2.731, "structure_is_from": "OQMD"}], "energy_above_that_mixture_meV_per_atom": 17}, "notes_on_the_results": {"notes": ["Through its 6 O, each Na shares edges with 6 Na, 4 Y and 2 Pu, and corners with 4 Y and 2 Pu. Through its 6 O, Y shares edges with 6 Na, 3 Y and 3 Pu, and corners with 6 Na. Through its 6 O, Pu shares edges with 6 Na and 6 Y, and corners with 6 Na."]}, "run_times": {"relaxation_and_ground_state": ["The learned potential PET-OMat, first guess at the structure, which DFT may not use (12 atoms): 7 s on 4 vCPUs (AMD EPYC).", "r²SCAN single point, 7 runs (spin-polarised): from 28 s (12 atoms, 36 k-points, light settings) to 74 s (24 atoms, 18 k-points, light settings) on 4 vCPUs (Intel Xeon), summing to 5.8 min.", "r²SCAN single point, 5 runs (spin-polarised): from 9 s (24 atoms, 18 k-points, light settings) to 3.3 min (24 atoms, 144 k-points) on 16 vCPUs, summing to 5.2 min.", "r²SCAN relaxation (12 atoms, 4×4×4 k-mesh, spin-polarised, 7 steps): 87 s on 16 vCPUs (Intel Xeon).", "r²SCAN single point with band energies, 3 runs (24 atoms, spin-polarised): from 42 s (18 k-points, bands at 14 k-points) to 4.5 min (144 k-points, bands at 22 k-points) on 16 vCPUs (Intel Xeon), summing to 9.4 min.", "r²SCAN+SOC single point with band energies, 2 runs (24 atoms, 18 k-points): 6.0 min (bands at 14 k-points) and 32 min (with a search for the band edges over many further k-points) on 16 vCPUs (Intel Xeon).", "Together these used 15 vCPU-hours."]}}